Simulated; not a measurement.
{"formula": "Sr2RhPd3Ga4", "space_group": "P-4m2", "property": "optical response and colour of a metal", "method": {"name": "r²SCAN", "program": "dft", "known_error": "In our tests on 21 metals, its reflectance near 633 nm missed the measured one by 4 percentage points in the median, but by 19 to 28 in copper, TiN and AuAl₂, and in an earlier test by 38 in VN."}, "notes": ["The spectrum is that of independent particles, without local fields or spin–orbit coupling. The free electrons' damping isn't calculated, but taken as 0.1 eV. The transitions between bands are smeared by 0.1 eV, and their lifetimes, which would smooth peaks and dips, are left out.", "A reflectance is a flat surface's at normal incidence, and the colour is that of its mirror reflection in daylight. They and ε are means over polarisations. The film is free-standing and has that mean ε, and the sunlight is AM1.5G. The sphere is far smaller than the wavelength, and a value for a range is a mean over photon energy.", "The lowest plasmon is taken as the first energy at which ε₁ rises through zero with an ε₂ under 2, or under 5 if that zero is sharp. The strongest peak of energy loss can lie far higher. Over 8 eV ε₁ often grazes zero, so the plasmon can be many eV wide, and another zero could have counted. Its energy hasn't been tested against measurement."], "structure": {"cell": {"a": 4.334, "c": 10.424}, "sites": [["Sr", "2g", 0, 0.5, 0.2459], ["Rh", "1a", 0, 0, 0], ["Pd", "1b", 0.5, 0.5, 0], ["Pd", "2g", 0, 0.5, 0.6313], ["Ga", "1c", 0.5, 0.5, 0.5], ["Ga", "1d", 0, 0, 0.5], ["Ga", "2g", 0, 0.5, 0.8785]], "relaxed_in": "r²SCAN", "starting_structure": "a calculated one from the Alexandria database"}, "values": {"unscreened_plasma_energy_of_free_electrons_eV": 4.27, "least_unscreened_plasma_energy_over_polarisations_eV": 3.64, "polarisation_of_plasmon_and_onset": "across c", "lowest_plasmon_eV": 12.31, "interband_onset_eV": null, "reflectance_percent": {"450 nm": 55, "550 nm": 67, "633 nm": 68, "650 nm": 68}, "permittivity_at_633_nm": {"ε1": -12, "ε2": 15}, "interband_ε2": {"0.5 eV": 89, "0.75 eV": 73, "1 eV": 38, "1.25 eV": 32, "1.5 eV": 22, "2 eV": 14, "3 eV": 6.1, "5 eV": 4.5}, "plasmonic_quality_−ε1/ε2_at_633_nm": 0.81, "colour_CIELAB": {"L*": 85, "a*": -1, "b*": 10, "C*": 10}, "sunlight_absorbed_by_an_opaque_piece_percent": 31, "daylight_through_a_10_nm_film_percent": 35, "width_of_hyperbolic_range_eV": 0.0, "absorption_of_a_small_sphere_in_water_um2_per_um3": {"400 to 700 nm": 29, "700 to 1350 nm": 4.2}, "mean_interband_ε2_from_800_to_2500_nm": 49}, "ground_state": {"method": "r²SCAN", "program": "dft", "energy_above_hull_meV_per_atom": 17, "magnetic_order": "none"}, "notes_on_the_results": {"notes": ["The free electrons' plasma energy is 4.27 eV (4.5 across c and 3.6 along c). The plasmon is given for light polarised across c, where the crystal conducts best. That polarisation's ε₁ first rises through zero at 5.16 eV, but with an ε₂ of 3.6 that is too damped to count as a plasmon. With such a loss a zero counts only if its width is under a fifth of its energy, and this one's width is 4.15 eV. The lowest zero that is sharp, or has little loss, is the plasmon at 12.31 eV.", "For light polarised across c, the ε₂ of the transitions between bands is already over 1 at 0.3 eV, the lowest energy that is looked at, so no onset is given. A clear window, in which it stays under 1 just above the plasmon, is looked for only where the plasmon lies under 5 eV.", "The absorption of a small sphere of it in water has no strong, clear peak between 0.5 and 5 eV, but rises to 71 μm² per μm³ by 5 eV. The sphere's plasmon needs ε₁ near −3.5 and a small ε₂.", "From 5.37 eV to 7.18 eV, ε₁ is negative for one polarisation and positive for another, and that is the widest of several such stretches. But to count as hyperbolic it has to be larger in size than ε₂ in both, and no such range is 0.05 eV wide. Within that stretch it comes nearest at 5.99 eV, where ε is 0.76 + 3.3i across c and −0.97 + 4.2i along c."]}, "run_times": {"this_property": ["r²SCAN single point with independent-particle optics (10 atoms, 294 k-points, 87 empty bands, k·p interpolation between the k-points): 36 min on 4 vCPUs (AMD EPYC)."]}}